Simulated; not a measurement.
{"formula": "Sc2AuSi3", "space_group": "Fmmm", "property": "Bader charges", "method": {"name": "r²SCAN, with Bader's analysis of the density", "program": "our DFT code", "known_error": "In our tests on over 100 crystals, our DFT code's and VASP's mean charges of an element differed by 0.01 e in the median, and by about 0.3 e at most, in perchlorates, where our DFT code's match a calculation with all the electrons."}, "notes": ["A Bader charge is not an oxidation state: in a salt it's usually smaller, and in an alloy it also counts how the atoms share the space.", "Our own script averages the atoms' charges, and gives any maximum of the density on a bond between two like atoms of a non-metal or metalloid to those atoms.", "Electrons between the atoms, as in an electride, count as an atom's unless the density has a maximum there.", "The values leave out spin–orbit coupling."], "values": {"mean_charges_e": {"Sc": 1.58, "Au": -2.03, "Si": -0.38}, "mean_basin_volumes_Å3": {"Sc": 11.6, "Au": 27.1, "Si": 18.6}}, "structure": {"cell": {"a": 7.619, "b": 8.007, "c": 13.919}, "sites": [["Sc", "8f", 0.25, 0.25, 0.25], ["Sc", "8g", 0.2412, 0, 0], ["Au", "8i", 0, 0, 0.3329], ["Si", "8i", 0, 0, 0.1635], ["Si", "16m", 0, 0.2467, 0.0819]], "relaxed_in": "r²SCAN", "starting_structure": "a calculated one from the Alexandria database"}, "ground_state": {"method": "r²SCAN", "program": "our DFT code", "energy_above_hull_meV_per_atom": 39, "magnetic_order": "none"}, "run_times": {"this_property": ["Our DFT code, r²SCAN single point with Bader charges (12 atoms, 432 k-points): 11 s on 16 vCPUs (AMD EPYC)."]}}